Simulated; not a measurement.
{"defect": "Hf in place of Zn", "place": "2.1 Å into the amorphous InGaZn₄O₇ from interface 1, amorphous InGaZn₄O₇ under amorphous HfO₂", "stack": "amorphous HfO₂ on amorphous InGaZn₄O₇", "series": ["Hf on the Zn site of amorphous InGaZn₄O₇ in a stack of amorphous HfO₂ on amorphous InGaZn₄O₇, by its depth at interface 1, amorphous InGaZn₄O₇ under amorphous HfO₂"], "model": "The clean cell has 263 atoms and is 11.0 × 11.0 Å in the plane. It repeats 14 Å of amorphous InGaZn₄O₇ and 12 Å of amorphous HfO₂, with no vacuum. The periodic stack has 14 Å of amorphous InGaZn₄O₇ and 12 Å of amorphous HfO₂, with two abrupt interfaces and no hydrogen. Both glasses were melted and quenched together, with walls to keep their cations from mixing, on the learned potential NEP89, and then annealed on the learned potential PET-MAD, while a restraint kept the layers from polarising along the normal. This one was chosen from 10 that r²SCAN relaxed, by their energies, gaps, built-in fields and odd coordinations. r²SCAN aged it by keeping whichever of 560 local disturbances lowered it, and relaxed its atoms and its period at a fixed area. It is one model of many possible local structures.", "method": "Plane-wave PAW DFT in our DFT code, with waves that fade out about a cutoff of 510 eV and end at 561, the one k-point (¼, ¼, ¼) and 0.01 eV of Gaussian smearing. The meta-GGA r²SCAN and the screened hybrid HSE06 each relaxed all the atoms, at a fixed lattice. The learned potential PET-MAD, which knows no charge, relaxed 82 starts near this site and proposed 22 forms. Rough neutral single points, and then the relaxed states' orbitals, suggested which charges could be stable with the Fermi level between about 0.0 and 2.7 eV on HSE06's scale below. No charge past ±4 was tried, nor past ±2 in a cell that differs from the clean one only by an O atom or an added H. r²SCAN relaxed the likeliest forms, and some that were built by rule, with the charge +2, +1 or 0. In each charge that it held, it also relaxed any new form among the lowest two that another learned potential found from those forms and 32 or more distortions. That search had two rounds, whose starts and forms are counted together, repeats included. The second had more and other distortions, and handed up to twice as many forms to r²SCAN. HSE06 relaxed the lowest of them and further starts, with the charge +2 or +1. Each charge's lowest state was then solved again, in every functional, with a free spin and a search for lower electronic states. A charge counts only if it stays at the defect. Its periodic images are removed by this study's own solution of Komsa and Pasquarello's model, with a Gaussian charge and a fitted dipole between layers of calculated permittivity, lined up at the far atoms. As a check, HSE06 relaxed each state again in a cell of twice the area, without that search. A layer's band edges are calculated apart, in the same functional on a k-mesh, and lined up by the potential at its inner atoms. They are the bulk material's, and lack a thin layer's confinement, though a monolayer's are those of the lone sheet. A crystal's have r²SCAN's shift from spin–orbit coupling, which nothing else has, and a glass's lie in the tails of its bands. No energy has vibrations or temperature.", "known_errors": "Against 10 measured levels of dangling bonds at Si and SiC under SiO₂, HSE06 was 0.58 eV off on average (28% of the gap). That failed our check, as it did no better between like cases than predicting no change. On Si its +1/0 levels were on average 0.31 eV too low (28%), and its 0/−1 levels 0.13 eV too high (12%). On SiC those of a C adatom over a second-layer C, which may not be the measured centre, were 2.01 eV too high (62%). Against 46 measured levels of main-group defects in bulk crystals, placed in the middle of such stacks' channels, HSE06 gave a value for 43, and was 0.13 eV off on average (7% of the gap). That missed our marks, but beat predicting no change between like cases. Against 24 measured levels of transition metals placed likewise, HSE06 was 0.18 eV off on average (13% of the gap). That passed our check. Against 9 measured levels in insulators, which are less surely assigned, HSE06 gave a value for 7, and was 0.54 eV off on average (8% of the insulator's calculated gap), mostly too low. That missed our marks, but beat predicting no change between like cases. Against 36 measured valence offsets at insulators, HSE06 was 0.73 eV off on average (36% of their size), mostly too low. That missed our marks, but beat predicting no change between like cases. HSE06's isotropic hyperfine couplings were a median of 22% from 9 measured ones. That missed our marks, but beat predicting no change between like cases. A 4×4 k-mesh moved r²SCAN's formation energies of seven defects by up to 0.03 eV (about 1%) in a stack on Si that is 12 Å wide, and a Si vacancy's by 0.18 eV (about 5%) in one of 11 Å. The search for forms had one round unless the method says two, and it can miss a lower one, above all in a glass. After one round, a harder search put some charge over 0.1 eV lower in r²SCAN in 18 of 70 random defects, by 0.55 eV on average (19% of those formation energies) and up to 1.3. After two, a third round did so in 8 of 50 others, by 0.47 eV on average (23% of those formation energies) and up to 1.0. A state with fewer than two unpaired electrons had our DFT code's light search for lower electronic states, and its standard one lowered none of 180 such states. In 139 defects, VASP's r²SCAN levels on the same structures differed by 0.02 eV on average (0.8% of the first layer's HSE06 gap).", "notes": ["A cell of twice the area moves HSE06's energy of charge +2 by +0.36 eV, so the values aren't converged to better than that.", "None of the other charges that were tried gave HSE06 a deep level in that range. This cell can't show a shallow level.", "In HSE06 the valence band of amorphous HfO₂ reaches into the gap of amorphous InGaZn₄O₇, to 0.30 eV, so a level or a Fermi level under that lies in that band."], "conventions": "Edges, levels and orbitals count from each functional's own valence edge of amorphous InGaZn₄O₇, where that layer comes nearest to the defect. A formation energy has the Fermi level there, and exchanges atoms with hcp Hf and hcp Zn. A solid element has its r²SCAN structure, a dense k-mesh, and no spin unless it's Cr, Mn, Fe, Co or Ni. A hybrid's energy for a metal is a doubtful zero, as the program often warned there of an unstable state, and its search lowered Co and Ni by 0.1 to 0.3 eV an atom. Atoms keep their numbers in the clean stack. The near atoms' places count from the defect's centre, with z across the layers. Each is at its periodic image nearest that, so a bond may cross the cell's edge. An IAO charge is an atom's charge in our DFT code's intrinsic atomic orbitals.", "the_site_in_the_clean_stack_in_HSE06": {"atoms": [{"atom": "Zn28", "bonds_angstrom": ["O 1.919", "O 1.931", "O 1.959", "O 2.063"], "bond_angles_degrees": [90.7, 95.9, 98.6, 113.0, 115.9, 134.8], "iao_charge": 1.5}]}, "band_edges_eV": {"HSE06": {"amorphous InGaZn₄O₇": {"valence": 0.0, "conduction": 2.47}, "amorphous HfO₂": {"valence": 0.3, "conduction": 5.85}}, "HISS": {"amorphous InGaZn₄O₇": {"valence": 0.0, "conduction": 3.4}, "amorphous HfO₂": {"valence": 0.34, "conduction": 6.7}}, "TASK": {"amorphous InGaZn₄O₇": {"valence": 0.0, "conduction": 2.25}, "amorphous HfO₂": {"valence": 0.11, "conduction": 5.43}}, "r²SCAN": {"amorphous InGaZn₄O₇": {"valence": 0.0, "conduction": 1.32}, "amorphous HfO₂": {"valence": 0.16, "conduction": 4.6}}}, "lowest held charges as the Fermi level rises through the gap of amorphous InGaZn₄O₇": {"HSE06": ["+2"], "HISS": ["+2"], "TASK": ["+2"], "r²SCAN": ["+2"]}, "charge_states": [{"charge": "+2", "formation_energy_eV": {"HSE06": -10.74, "HISS": -12.13, "r²SCAN": -9.06}, "in_HSE06": {"net_spin_moment_mu_B": 0, "atoms": [{"atom": "Hf264", "bonds_angstrom": {"O129": 2.034, "O137": 2.042, "O92": 2.079, "O117": 2.085, "O230": 2.125, "O122": 2.187}, "iao_charge": 1.5}, {"atom": "Zn32", "bonds_angstrom": {"O190": 2.004, "O241": 2.067, "O117": 2.109, "O81": 2.164, "O199": 2.242}, "iao_charge": 1.51, "iao_charge_in_the_clean_stack": 1.52}, {"atom": "O92", "bonds_angstrom": {"Ga9": 1.935, "Hf264": 2.079, "In14": 2.086, "Zn59": 2.218}, "bond_angles_degrees": [93.1, 99.2, 100.2, 104.0, 113.1, 145.9], "iao_charge": -0.86, "iao_charge_in_the_clean_stack": -1.02}, {"atom": "Zn36", "bonds_angstrom": {"O68": 1.927, "O97": 1.935, "O220": 1.975, "O243": 2.026}, "bond_angles_degrees": [81.9, 95.0, 109.1, 109.3, 121.0, 132.5], "iao_charge": 1.49, "iao_charge_in_the_clean_stack": 1.49}, {"atom": "O190", "bonds_angstrom": {"Zn32": 2.004, "Zn53": 2.054, "In14": 2.209, "Hf174": 2.34}, "bond_angles_degrees": [91.6, 96.4, 98.0, 105.8, 117.6, 138.1], "iao_charge": -1.1, "iao_charge_in_the_clean_stack": -1.03}, {"atom": "Zn53", "bonds_angstrom": {"O111": 1.956, "O217": 1.978, "O142": 2.015, "O190": 2.054}, "bond_angles_degrees": [86.0, 102.0, 110.9, 112.9, 119.1, 120.2], "iao_charge": 1.49, "iao_charge_in_the_clean_stack": 1.49}, {"atom": "O80", "bonds_angstrom": {"Hf150": 2.095, "Hf176": 2.156, "Hf167": 2.208}, "bond_angles_degrees": [95.9, 100.7, 126.1], "iao_charge": -0.81, "iao_charge_in_the_clean_stack": -0.8}, {"atom": "Hf159", "bonds_angstrom": {"O200": 2.072, "O251": 2.074, "O196": 2.096, "O247": 2.122, "O82": 2.145, "O75": 2.172}, "iao_charge": 1.56, "iao_charge_in_the_clean_stack": 1.54}], "new_bonds_angstrom": {"Zn29–O122": 2.04, "Zn32–O199": 2.24, "Zn53–O190": 2.05, "Zn59–O92": 2.22, "O80–Hf167": 2.21, "O92–Hf264": 2.08, "O117–Hf264": 2.08, "O122–Hf264": 2.19, "O129–Hf264": 2.03, "O131–Hf175": 2.64, "O137–Hf264": 2.04, "Hf171–O202": 2.79, "Hf181–O237": 2.47, "O230–Hf264": 2.13}, "broken_bonds_angstrom": {"Zn32–O92": 3.32, "Zn36–O190": 3.01, "Zn53–O92": 3.39, "O80–Hf159": 3.37, "O117–Hf182": 3.32, "Hf164–O233": 3.02, "Hf181–O251": 2.95}, "largest_move_of_a_host_atom_angstrom": {"within 5 Å": 1.38, "beyond": 0.94}, "included_correction_for_periodic_images_eV": -0.06, "near_atoms_angstrom": {"Hf264": [0.0, 0.0, 0.0], "O129": [-0.78, -1.18, 1.46], "O137": [-0.8, 1.8, -0.55], "O92": [1.78, 0.92, -0.57], "O117": [0.17, 1.08, 1.78], "O230": [-1.53, -0.87, -1.2], "O122": [1.61, -1.48, -0.09], "Ga9": [3.03, -0.28, 0.29], "Zn37": [-1.11, 2.64, 1.29], "Zn26": [-2.42, -0.05, 2.08], "In21": [-2.26, 0.92, -2.1], "Hf167": [0.46, -0.55, 3.16], "In14": [1.24, 2.91, -0.9], "Zn24": [-1.5, -2.86, 0.76], "O241": [2.54, 0.12, 2.23], "In20": [1.23, -2.67, -1.91], "Zn59": [2.44, 0.35, -2.6], "O68": [0.13, -3.59, -0.33], "Zn32": [1.87, 2.05, 2.55], "O190": [2.23, 3.31, 1.03], "O199": [0.98, 1.13, 4.39], "O220": [-1.13, 4.64, 0.61], "Zn53": [4.21, 2.87, 0.75], "O80": [0.9, -1.39, 5.15], "O97": [1.92, 4.98, -1.24], "Zn36": [0.51, -5.46, -0.04], "O111": [4.67, 2.88, -1.15], "O243": [0.84, -5.27, 1.95], "O217": [5.12, 1.58, 1.95], "O81": [2.59, 3.71, 3.74], "Hf150": [1.19, -3.41, 4.67], "Hf176": [2.44, 0.03, 5.66], "Hf174": [2.77, 5.17, 2.36], "O142": [4.59, 4.62, 1.66], "O251": [-2.01, -1.48, 6.85], "O196": [0.09, -3.99, 6.77], "O82": [0.49, -0.58, 8.29], "Hf159": [-0.57, -2.42, 8.0], "O200": [-2.35, -3.34, 8.54], "O75": [1.25, -3.15, 8.94], "O247": [-0.84, -2.2, 10.09]}}, "change of HSE06's formation energy in a cell of twice the area, eV": 0.36, "higher_forms_without_the_electronic_search": {"r²SCAN": [{"eV_higher": 0.35, "net_spin_moment_mu_B": 0, "new_bonds_angstrom": {"Zn29–O122": 2.01, "Zn53–O190": 2.06, "Zn59–O92": 2.26, "O92–Hf264": 2.08, "O122–Hf264": 2.2, "O124–Hf264": 2.17, "O129–Hf264": 2.03, "O137–Hf264": 2.05, "Hf179–O198": 2.73, "O230–Hf264": 2.09}, "broken_bonds_angstrom": {"Ga3–O67": 3.08, "Zn32–O92": 3.16, "Zn36–O190": 2.98, "Zn40–O124": 3.47, "Zn47–O124": 2.47, "Zn53–O92": 3.25, "Hf164–O233": 2.84}}, {"eV_higher": 1.35, "net_spin_moment_mu_B": 0, "new_bonds_angstrom": {"O122–Hf264": 2.07, "O124–Hf264": 2.15, "O129–Hf264": 2.03, "O137–Hf264": 1.93, "O230–Hf264": 2.03}, "broken_bonds_angstrom": {"Ga3–O67": 2.97, "In20–O122": 2.63, "In21–O137": 2.99, "Zn37–O137": 2.45, "Zn40–O124": 3.53, "Zn47–O124": 2.69, "Hf182–O192": 2.86}}, {"eV_higher": 1.49, "net_spin_moment_mu_B": 0, "new_bonds_angstrom": {"Ga4–O86": 2.29, "O100–Hf264": 2.28, "O122–Hf264": 1.97, "O129–Hf264": 2.02, "O137–Hf264": 1.93, "O230–Hf264": 2.03}, "broken_bonds_angstrom": {"In21–O137": 3.32, "Zn47–O100": 2.48, "Hf182–O192": 2.95}}]}}], "to_add_to_HSE06's_formation_energies_eV": {"with Hf from amorphous HfO₂ that is in equilibrium with the element O": 10.39}, "charges_tried_and_not_held": {"HSE06": {"+1": "an electron lay in the stack's own empty states, wholly or in part"}, "r²SCAN": {"+1": "an electron lay in the stack's own empty states, wholly or in part", "0": "an electron lay in the stack's own empty states, wholly or in part"}}, "agreement_of_the_functionals": {"formation_energies_of_one_sign": "1 of 1"}, "run_times": ["r²SCAN relaxation in our DFT code, 15 runs (263 atoms): 108 to 710 s each on 16 vCPUs (AMD EPYC, Intel Xeon).", "search of the defect's forms with the learned potential PET-MAD, 2 runs (263 atoms): 369 to 592 s each on 16 vCPUs (AMD EPYC, Intel Xeon).", "r²SCAN single point with a search for lower states in our DFT code, 3 runs (263 atoms): 173 to 241 s each on 32 vCPUs (AMD EPYC).", "r²SCAN rough single points on the proposed forms in our DFT code, 6 runs (263 atoms): 86 to 199 s each on 16 vCPUs (AMD EPYC, Intel Xeon).", "relaxations with a learned potential, and not DFT, 2 runs (263 atoms): 10 to 15 s each on one shared H100.", "HSE06 relaxation in our DFT code, 4 runs (263 to 526 atoms): 23 to 45 s each on one H200.", "HSE06 single point with a search for lower states in our DFT code (263 atoms): 1,211 s on 32 vCPUs (AMD EPYC).", "HSE06 single point with a search for lower states in our DFT code (263 atoms): 58 s on one H200.", "HISS single point with a search for lower states in our DFT code (263 atoms): 82 s on one H200.", "HISS single point with a search for lower states in our DFT code (263 atoms): 1,617 s on 32 vCPUs (AMD EPYC).", "TASK single point with a search for lower states in our DFT code, 2 runs (263 atoms): 174 to 309 s each on 32 vCPUs (AMD EPYC).", "HSE06 relaxation in our DFT code (526 atoms): 2,548 s on 60 vCPUs (AMD EPYC)."]}